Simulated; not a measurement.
{"series": "Mg through openings in monolayer 1H-MoTe₂", "what_changes": "the opening", "about": "These values are gathered from the members' own records, and the series may have further members that aren't given here. A pair of members is compared in the methods that have both. The methods disagree on it if two put it in opposite orders, each by more than any stated margin, and it's otherwise too close to tell if one is within that margin. Signs are counted likewise. A percentage is null where the mean size is within the margin. Agreement between methods doesn't show that they're right.", "quantities": [{"quantity": "the barrier for one neutral atom to pass through, from where it lands on the upper face (0 where it falls into the opening; a low one can hide a deep trap, as it leaves out the energy to get away), in eV", "methods_and_checks": ["Plane-wave PAW DFT in our DFT code, on a neutral, free-standing sheet. r²SCAN+rVV10 (in TaS₂ and NbS₂, rev-vdW-DF2) relaxed the minima and paths, which the learned potential PET-MAD-S 1.6 proposed, and the other functionals are single points at its structures. The barriers are unchecked, as we found no measured one for a metal's passage through a known opening. Against related measurements, mostly on supported sheets or bulk crystals, r²SCAN+rVV10 missed two of our marks. Taking a top under the free atom's energy plus 0.3 eV as passable, it gave 4 of 5 reported outcomes (3 of them inferred with DFT's help), but not the only one that was blocked, Au at bilayer silica. For K on graphene it gave a binding 46% (0.46 eV) stronger, and a height just over 7% lower, than those on graphite, against marks of 25% and 7%. It met our marks on 6 bond lengths in graphene's holes (1.2% off on average; 4 are EXAFS fits of N-doped carbon powders) and on adatoms' sites and magnetism (5 of 6 right, but not Co's site). The search can miss a lower path or minimum. A second one, with other random starts and twice the effort, moved 5 of 58 random cases' barriers by over 0.1 eV: one down by 0.4 eV (53%), and four up by 8 to 14%. Another learned potential led DFT to a barrier over 0.1 eV lower in 2 of 27 (by 4 to 5%), and to such a deeper minimum in 1 of 28 (by 7% of its binding). Cells about twice as large moved 10 barriers by 0.05 eV on average (1.5% of their mean, but 45% of the smallest), and their binding energies by up to 7%, though the cases that depend most on the k-mesh weren't among them. In 4 cases VASP, on the same structures, differed by up to 0.02 eV in the barrier (at most 8%) and up to 0.13 eV in the binding energy (29% of that one)."], "members": [{"member": "O in place of one Te of the upper face", "r²SCAN+rVV10": 2.69, "HSE06+rVV10": 2.47, "rev-vdW-DF2": 3.05, "RPBE": 2.88}, {"member": "no defect", "r²SCAN+rVV10": 1.89, "HSE06+rVV10": 1.74, "rev-vdW-DF2": 2.42, "RPBE": 2.4}, {"member": "one Mo vacancy", "note": "In r²SCAN+rVV10 the opening holds the atom 3.2 eV more tightly than the perfect sheet does, so getting away costs more than passing.", "r²SCAN+rVV10": 0.0, "HSE06+rVV10": 0.0, "rev-vdW-DF2": 0.0, "RPBE": 0.0}, {"member": "one Te vacancy in the upper face", "note": "In r²SCAN+rVV10 the cell's moment is 2 μB at the upper landing and 0 at the top, so the barrier assumes that the spin changes freely on the way.", "r²SCAN+rVV10": 3.1, "HSE06+rVV10": 3.34, "rev-vdW-DF2": 2.97, "RPBE": 2.96}, {"member": "two Te vacancies, one in each face and as close as they can be", "note": "In r²SCAN+rVV10 the cell's moment is 0 μB at the upper landing and 2 at the top, so the barrier assumes that the spin changes freely on the way. In r²SCAN+rVV10 the opening holds the atom 1.1 eV more tightly than the perfect sheet does, so getting away costs more than passing. The finer k-mesh moved r²SCAN+rVV10's barrier from 0.58 to 0.72 eV, so it probably depends on the cell's size too.", "r²SCAN+rVV10": 0.72, "HSE06+rVV10": 0.56, "rev-vdW-DF2": 0.94, "RPBE": 0.85}], "agreement": {"margin": 0.1, "all methods": {"on_each_member's_sign": {"agree": 4, "disagree": 0, "too_close_to_tell": 1}, "on_each_pair's_order": {"agree": 9, "disagree": 0, "too_close_to_tell": 1}}, "HSE06+rVV10 against r²SCAN+rVV10": {"on_each_member's_sign": {"agree": 4, "disagree": 0, "too_close_to_tell": 1}, "on_each_pair's_order": {"agree": 10, "disagree": 0}, "mean_difference": -0.058, "mean_absolute_difference_as_percent_of_the_mean_size": 9.2, "mean_absolute_difference_in_changes_between_members_as_percent_of_their_mean_size": 13.2}, "rev-vdW-DF2 against r²SCAN+rVV10": {"on_each_member's_sign": {"agree": 4, "disagree": 0, "too_close_to_tell": 1}, "on_each_pair's_order": {"agree": 9, "disagree": 0, "too_close_to_tell": 1}, "mean_difference": 0.196, "mean_absolute_difference_as_percent_of_the_mean_size": 14.8, "mean_absolute_difference_in_changes_between_members_as_percent_of_their_mean_size": 20.6}, "RPBE against r²SCAN+rVV10": {"on_each_member's_sign": {"agree": 4, "disagree": 0, "too_close_to_tell": 1}, "on_each_pair's_order": {"agree": 9, "disagree": 0, "too_close_to_tell": 1}, "mean_difference": 0.138, "mean_absolute_difference_as_percent_of_the_mean_size": 11.5, "mean_absolute_difference_in_changes_between_members_as_percent_of_their_mean_size": 18.2}}}, {"quantity": "the atom's binding energy in the deepest minimum that was found at the opening with the sheet's atoms in their places, from the free atom (positive where it binds), in eV", "methods_and_checks": ["Plane-wave PAW DFT in our DFT code, on a neutral, free-standing sheet. r²SCAN+rVV10 (in TaS₂ and NbS₂, rev-vdW-DF2) relaxed the minima and paths, which the learned potential PET-MAD-S 1.6 proposed, and the other functionals are single points at its structures. The barriers are unchecked, as we found no measured one for a metal's passage through a known opening. Against related measurements, mostly on supported sheets or bulk crystals, r²SCAN+rVV10 missed two of our marks. Taking a top under the free atom's energy plus 0.3 eV as passable, it gave 4 of 5 reported outcomes (3 of them inferred with DFT's help), but not the only one that was blocked, Au at bilayer silica. For K on graphene it gave a binding 46% (0.46 eV) stronger, and a height just over 7% lower, than those on graphite, against marks of 25% and 7%. It met our marks on 6 bond lengths in graphene's holes (1.2% off on average; 4 are EXAFS fits of N-doped carbon powders) and on adatoms' sites and magnetism (5 of 6 right, but not Co's site). The search can miss a lower path or minimum. A second one, with other random starts and twice the effort, moved 5 of 58 random cases' barriers by over 0.1 eV: one down by 0.4 eV (53%), and four up by 8 to 14%. Another learned potential led DFT to a barrier over 0.1 eV lower in 2 of 27 (by 4 to 5%), and to such a deeper minimum in 1 of 28 (by 7% of its binding). Cells about twice as large moved 10 barriers by 0.05 eV on average (1.5% of their mean, but 45% of the smallest), and their binding energies by up to 7%, though the cases that depend most on the k-mesh weren't among them. In 4 cases VASP, on the same structures, differed by up to 0.02 eV in the barrier (at most 8%) and up to 0.13 eV in the binding energy (29% of that one)."], "members": [{"member": "O in place of one Te of the upper face", "r²SCAN+rVV10": 1.32, "HSE06+rVV10": 1.3, "rev-vdW-DF2": 1.12, "RPBE": 0.69}, {"member": "no defect", "r²SCAN+rVV10": 0.35, "HSE06+rVV10": 0.38, "rev-vdW-DF2": 0.28, "RPBE": 0.01}, {"member": "one Mo vacancy", "r²SCAN+rVV10": 3.59, "HSE06+rVV10": 3.62, "rev-vdW-DF2": 2.98, "RPBE": 2.79}, {"member": "one Te vacancy in the upper face", "r²SCAN+rVV10": 2.35, "HSE06+rVV10": 2.68, "rev-vdW-DF2": 1.76, "RPBE": 1.48}, {"member": "two Te vacancies, one in each face and as close as they can be", "note": "In its deepest minimum the guest has taken the site of one Mo, which it has pushed 2.2 Å away. That minimum still counts, as that atom keeps at least half of its bonds. The finer k-mesh moved r²SCAN+rVV10's barrier from 0.58 to 0.72 eV, so it probably depends on the cell's size too.", "r²SCAN+rVV10": 1.5, "HSE06+rVV10": 2.23, "rev-vdW-DF2": 0.89, "RPBE": 0.57}], "agreement": {"margin": 0.1, "all methods": {"on_each_member's_sign": {"agree": 4, "disagree": 0, "too_close_to_tell": 1}, "on_each_pair's_order": {"agree": 9, "disagree": 1}}, "HSE06+rVV10 against r²SCAN+rVV10": {"on_each_member's_sign": {"agree": 5, "disagree": 0}, "on_each_pair's_order": {"agree": 10, "disagree": 0}, "mean_difference": 0.22, "mean_absolute_difference_as_percent_of_the_mean_size": 12.5, "mean_absolute_difference_in_changes_between_members_as_percent_of_their_mean_size": 24.0}, "rev-vdW-DF2 against r²SCAN+rVV10": {"on_each_member's_sign": {"agree": 5, "disagree": 0}, "on_each_pair's_order": {"agree": 9, "disagree": 1}, "mean_difference": -0.416, "mean_absolute_difference_as_percent_of_the_mean_size": 22.8, "mean_absolute_difference_in_changes_between_members_as_percent_of_their_mean_size": 19.8}, "RPBE against r²SCAN+rVV10": {"on_each_member's_sign": {"agree": 4, "disagree": 0, "too_close_to_tell": 1}, "on_each_pair's_order": {"agree": 9, "disagree": 1}, "mean_difference": -0.714, "mean_absolute_difference_as_percent_of_the_mean_size": 39.2, "mean_absolute_difference_in_changes_between_members_as_percent_of_their_mean_size": 18.9}}}]}